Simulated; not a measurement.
{"formula": "CsNaTcF6", "space_group": "P-31c", "property": "electric field gradients and quadrupole couplings", "method": {"name": "r²SCAN", "program": "dft", "known_error": "In our tests on 74 crystals, none a known magnet or with a U, 83 quadrupole couplings lay typically 10% from the measured ones, but small ones can be far off, and in four salts with nearly degenerate d orbitals Fe's Mössbauer splittings were mostly 1.6 to 3 times too large."}, "notes": ["The gradients are for atoms at rest. Vzz is the tensor's principal value of largest size. A coupling is the size of eQVzz/h, for the isotope's tabulated quadrupole moment Q (Stone, IAEA, INDC(NDS)-0833, 2021).", "The gradients are those of the magnetic state, whose order, uneven filling of the orbitals or slight distortion can give a site a gradient or an asymmetry that the structure's symmetry forbids. Where it makes a site's atoms differ, the largest is given. An NQR line leaves out the hyperfine field of that order, which would split it.", "The remaining notes are on the crystal's structure and ground state.", "r²SCAN can choose the wrong magnetic order, or give one to a crystal that really has none."], "caution": "The crystal's structure or ground state is in some doubt; see the notes after the results.", "values": {"sites": {"Cs": {"Vzz_1e21_V_per_m2": -8.22, "asymmetry": 0.0, "isotope": "133Cs", "quadrupole_coupling_size_MHz": 0.682, "highest_NQR_line_MHz": 0.146}, "Na": {"Vzz_1e21_V_per_m2": 0.66, "asymmetry": 0.0, "Vzz_axis": "along c", "isotope": "23Na", "quadrupole_coupling_size_MHz": 1.65, "highest_NQR_line_MHz": 0.824}, "Tc": {"Vzz_1e21_V_per_m2": 0.8, "asymmetry": 0.0, "isotope": "99Tc", "quadrupole_coupling_size_MHz": 2.5, "highest_NQR_line_MHz": 0.416}, "F": {"Vzz_1e21_V_per_m2": 10.3, "asymmetry": 0.06}}}, "structure": {"cell": {"a": 5.75, "c": 12.678}, "sites": [["Cs", "2b", 0, 0, 0], ["Na", "2c", "1/3", "2/3", 0.25], ["Tc", "2d", "2/3", "1/3", 0.25], ["F", "12i", 0.0467, 0.397, 0.6629]], "relaxed_in": "r²SCAN", "starting_structure": "a calculated one from the Alexandria database"}, "ground_state": {"method": "r²SCAN", "program": "dft", "energy_above_hull_meV_per_atom": 27, "magnetic_order": "ferromagnetic", "kind_of_order_is_decided_in_this_method": false}, "notes_on_the_results": {"notes": ["The remaining notes are on the crystal's structure and ground state.", "The magnetic order is undecided, since the lowest states are too close to rank with confidence.", "Without a U, the gap in r²SCAN of a compound with moments on an open d shell can be several times too narrow."]}, "run_times": {"this_property": ["r²SCAN single point with electric field gradients (18 atoms, 147 k-points, spin-polarised): 28 s on 16 vCPUs (Intel Xeon)."]}}